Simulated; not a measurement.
{"formula": "AuSbO3", "space_group": "C2/m", "property": "relaxed structure and formation energy", "method": {"name": "r²SCAN", "program": "our DFT code", "known_error": "On oxides and halides in our tests, it missed measured formation enthalpies by 0.07 eV per atom and volumes by 1% on average. Its competing phases and elements may have used one too. Put on one zero, their energies agreed within 0.13 meV per atom in nine of ten, but about one magnetic run in fifty ended in another state."}, "notes": ["A learned potential took the relaxation's first steps, and DFT finished it. No distortion of lower symmetry was looked for, except any that an order of spins or orbitals brings, so the crystal may be unstable against one.", "The values with spin–orbit coupling rest on a further run, with no atom moved. All the others leave it out. In our tests on six compounds, our DFT code and VASP differed by 0.01 eV per atom on average in the coupling's effect on the formation energy.", "The hull is built from a list of measured and predicted phases of these elements, in the same method. Most of those were relaxed by a learned potential and then loosely by DFT, which in a few left the potential's cell as it was.", "In our tests the cohesive energies of 22 transition metals missed by 0.4 eV per atom on average, and a compound carries its elements' errors in proportion.", "A label such as O1 counts that element's sites, in the structure's order.", "The formation energy is relative to fcc Au, rhombohedral Sb and O₂ molecules."], "caution": "Some of these results are doubtful; see the notes after them.", "structure": {"cell": {"a": 5.394, "b": 9.218, "c": 6.471, "beta": 105.76}, "sites": [["Au", "4g", 0, 0.1813, 0], ["Sb", "4h", 0, 0.34, 0.5], ["O", "4i", 0.4458, 0, 0.6832], ["O", "8j", 0.1294, 0.1893, 0.329]], "relaxed_in": "r²SCAN", "before_relaxation": {"source": "a calculated one from the Open Quantum Materials Database", "space_group": "C2/m", "cell": {"a": 5.415, "b": 9.233, "c": 6.524, "beta": 106.24}, "sites": [["Au", "4g", 0, 0.1787, 0], ["Sb", "4h", 0, 0.3402, 0.5], ["O", "4i", 0.4471, 0, 0.6867], ["O", "8j", 0.1242, 0.1857, 0.3296]]}}, "values": {"formation_energy_eV_per_atom": -0.975, "energy_above_hull_meV_per_atom": 40, "cohesive_energy_eV_per_atom": 3.87, "band_gap_eV": 0.0, "states_at_fermi_level_per_eV_per_atom": 0.03, "unenhanced_sommerfeld_coefficient_mJ_per_K2_per_mol_of_atoms": 0.07, "density_g_per_cm3": 7.87, "volume_Å3_per_atom": 15.48, "magnetic_order": "none", "formation_energy_with_spin_orbit_eV_per_atom": -0.958, "band_gap_with_spin_orbit_eV": 0.0, "states_at_fermi_level_with_spin_orbit_per_eV_per_atom": 0.04, "dimensions_of_bonding": 3, "is_polar": false, "nearest_neighbours_Å": {"Sb–O": 1.96, "Au–O": 2.05}, "neighbours": {"Au": "2 O at 2.05 Å (176° apart) and 2 Au at 2.98 Å", "Sb": "6 O (2 at 1.96 and 4 at 2.02 Å) [SbO₆ octahedron, angles 77 to 98°]", "O1": "2 Sb at 1.96 Å (97° apart)", "O2": "2 Sb at 2.02 Å and 1 Au at 2.05 Å"}, "shortest_distances_of_other_pairs_Å": {"Sb–Sb": 2.95, "Au–Sb": 3.55}, "lowest_mixture_of_other_formulas": [{"formula": "Sb2O5", "space_group": "C2/c", "share_of_atoms": 0.7, "formation_energy_eV_per_atom": -1.415}, {"formula": "Au2O3", "space_group": "Fdd2", "share_of_atoms": 0.167, "formation_energy_eV_per_atom": -0.144, "structure_is_from": "the Materials Project"}, {"formula": "Au", "share_of_atoms": 0.133}], "energy_above_that_mixture_meV_per_atom": 40}, "notes_on_the_results": {"notes": ["The states at the Fermi level are averaged over about 0.1 eV. Its bands overlap so little that this average may be what gives it most of them, so they and the Sommerfeld coefficient are only rough.", "Through its 6 O, Sb shares edges with 3 Sb. That count leaves out Au.", "Learned potentials relaxed some other structures of this formula and put them higher, and DFT didn't calculate them. The nearest is in space group Fd-3m, and is estimated to lie about 120 meV per atom higher.", "The relaxed crystal is itself among the listed phases, one from OQMD.", "No lower state came from starting with parallel or opposed spins.", "Any gap is under 0.05 eV, as the valence and conduction bands touch or nearly do.", "With spin–orbit coupling any gap is at most 0.02 eV.", "Its bands, in r²SCAN, touch or overlap only slightly, and that functional can close a real gap."]}, "run_times": {"relaxation_and_ground_state": ["The learned potential PET-MAD, first guess at the structure, which DFT may not use (10 atoms): 9 s on 4 vCPUs (Intel Xeon).", "Our DFT code, r²SCAN single point, 13 runs: from 5 s (10 atoms, 128 k-points, light settings) to 91 s (10 atoms, 567 k-points) on 4 vCPUs, summing to 4.8 min.", "Our DFT code, r²SCAN relaxation (10 atoms, 135 k-points, 7 steps): 24 s on 4 vCPUs (Intel Xeon).", "Our DFT code, r²SCAN single point with band energies, 3 runs (10 atoms, 288 k-points): from 12 s (bands at 27 k-points) to 30 s (bands at 377 k-points) on 4 vCPUs, summing to 62 s.", "Our DFT code, r²SCAN single point with band energies (10 atoms, 288 k-points, bands at 1,372 k-points): 23 s on 16 vCPUs (AMD EPYC).", "Our DFT code, r²SCAN single point with density of states (10 atoms, 135 k-points, 1,080-point k-mesh for the density of states): 29 s on 4 vCPUs (Intel Xeon).", "Our DFT code, r²SCAN+SOC single point with density of states (10 atoms, 135 k-points, 1,080-point k-mesh for the density of states): 2.2 min on 16 vCPUs (Intel Xeon).", "Our DFT code, r²SCAN+SOC single point with band energies (10 atoms, 135 k-points, bands at 14 k-points): 29 s on 4 vCPUs (Intel Xeon 6975P-C).", "Together these used 70 vCPU-minutes."]}}